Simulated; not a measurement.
{"formula": "PaFe3B", "space_group": "Pm-3m", "property": "Bader charges", "method": {"name": "r²SCAN, with Bader's analysis of the density", "program": "our DFT code", "known_error": "In our tests on over 100 crystals, our DFT code's and VASP's mean charges of an element differed by 0.01 e in the median, and by about 0.3 e at most, in perchlorates, where our DFT code's match a calculation with all the electrons."}, "notes": ["A Bader charge is not an oxidation state: in a salt it's usually smaller, and in an alloy it also counts how the atoms share the space.", "Our own script averages the atoms' charges, and gives any maximum of the density on a bond between two like atoms of a non-metal or metalloid to those atoms.", "Electrons between the atoms, as in an electride, count as an atom's unless the density has a maximum there.", "The values leave out spin–orbit coupling.", "The remaining notes are on the crystal's structure and ground state.", "Few compounds of Pa have been made, so a missing competing phase is likelier than usual.", "r²SCAN puts the magnetic metals Cr, Fe and Co too low in energy beside many of their compounds, so one that has been made can seem unstable, most of all where that element is among its competing phases.", "A partly filled 5f shell has several states in r²SCAN, and a calculation can end in one that is up to 0.1 eV per atom above the lowest, with another gap and another ranking of the magnetic orders. In our tests, r²SCAN's volumes for metals with moments on uranium, plutonium or americium ran from 6% too small to 15% too large.", "The ground state's moments on protactinium are the spins alone, without the orbital moments that spin–orbit coupling brings. The real moments on protactinium, and their order, may be quite different, and in many such metals they vanish.", "DFT can miss strong correlation in the 5f bands of protactinium, so the real states at the Fermi level may be quite different.", "r²SCAN can give a metal moments that are too large, or that the real one lacks, and can choose the wrong order."], "structure": {"cell": {"a": 3.95}, "sites": [["Pa", "1a", 0, 0, 0], ["Fe", "3c", 0, 0.5, 0.5], ["B", "1b", 0.5, 0.5, 0.5]], "relaxed_in": "r²SCAN", "starting_structure": "a calculated one from the Open Quantum Materials Database"}, "values": {"mean_charges_e": {"Pa": 1.27, "Fe": -0.14, "B": -0.85}, "mean_basin_volumes_Å3": {"Pa": 18.6, "Fe": 11.6, "B": 8.4}}, "ground_state": {"method": "r²SCAN", "program": "our DFT code", "energy_above_hull_meV_per_atom": 127, "magnetic_order": "ferrimagnetic"}, "run_times": {"this_property": ["Our DFT code, r²SCAN single point with Bader charges (5 atoms, 1,458 k-points, spin-polarised): 48 s on 4 vCPUs (Intel Xeon)."]}}